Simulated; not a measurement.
{"formula": "TaCu2Au3", "space_group": "P4/mmm", "property": "plasma frequency and Fermi velocity", "method": {"name": "r²SCAN", "program": "The DFT code and BoltzTraP2 26.3.1", "known_error": "In our tests on 28 metals, its plasma frequencies missed the measured ones by 13% in the median and were mostly too high, most of all in the magnets Fe and FeSn, at 1.7 and 2.6 times the measured."}, "notes": ["BoltzTraP2 interpolated the bands from 510 irreducible k-points. The sums over the Fermi surface are at 300 K, without spin–orbit coupling. The plasma frequency is Drude's, unscreened. All electrons are taken to have one mean free path λ, which isn't calculated. Correlations that make electrons heavier are left out."], "values": {"plasma_frequency_eV": 6.47, "rms_fermi_velocity_1e5_m_per_s": 7.09, "resistivity_times_mean_free_path_1e-16_ohm_m2": 8.87, "lowest_plasma_frequency_eV": 5.33, "highest_plasma_frequency_eV": 6.97, "resistivity_times_mean_free_path_along_best_axis_1e-16_ohm_m2": 7.68, "resistivity_times_mean_free_path_along_worst_axis_1e-16_ohm_m2": 12.9}, "structure": {"cell": {"a": 2.927, "c": 10.813}, "sites": [["Ta", "1a", 0, 0, 0], ["Cu", "2g", 0, 0, 0.3442], ["Au", "1d", 0.5, 0.5, 0.5], ["Au", "2h", 0.5, 0.5, 0.184]], "relaxed_in": "r²SCAN", "starting_structure": "a calculated one from the Alexandria database"}, "ground_state": {"method": "r²SCAN", "program": "dft", "energy_above_hull_meV_per_atom": 39, "magnetic_order": "none"}, "notes_on_the_results": {"notes": ["The plasma frequency is 6.97 eV in the ab plane and 5.33 along c, with a root mean square of 6.47. On their own k-mesh, these sums have 0.49 states per eV and atom at the Fermi level.", "The resistivity times λ is 7.68 × 10⁻¹⁶ Ω m² in the ab plane and 12.9 along c, with a harmonic mean of 8.87."]}, "run_times": {"this_property": ["r²SCAN single point with band energies, 4 runs (6 atoms, 484 k-points): from 15 s (bands at 84 k-points) to 35 s (bands at 320 k-points) on 4 vCPUs (AMD EPYC), summing to 1.8 min.", "r²SCAN single point with band energies (6 atoms, 484 k-points, bands at 510 k-points): 11 s on 16 vCPUs (AMD EPYC).", "BoltzTraP2, band interpolation and Boltzmann transport, 3 runs (6 atoms, 7 bands): from 10 s (84 irreducible k-points) to 12 s (510 irreducible k-points) on 4 vCPUs (AMD EPYC), summing to 33 s.", "Together these used 12 vCPU-minutes."]}}